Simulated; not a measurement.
{"formula": "ZnMnHfS4", "space_group": "Imma", "property": "altermagnetism and spin splitting", "method": {"name": "r²SCAN", "program": "dft", "known_error": "Its classing of a given order agreed with a second analysis for all 137 antiferromagnets in our tests, so it is as sure as the calculated order and structure."}, "notes": ["The values leave out spin–orbit coupling.", "The remaining notes are on the crystal's structure and ground state.", "r²SCAN can give a metal moments that are too large, or that the real one lacks, and can choose the wrong order."], "caution": "The crystal's structure or ground state is in some doubt; see the notes after the results.", "structure": {"cell": {"a": 7.293, "b": 7.392, "c": 10.516}, "sites": [["Zn", "4e", 0, 0.25, 0.6421], ["Mn", "4c", 0.25, 0.25, 0.25], ["Hf", "4a", 0, 0, 0], ["S", "8h", 0, 0.0134, 0.2403], ["S", "8i", 0.2425, 0.25, 0.9998]], "relaxed_in": "r²SCAN", "starting_structure": "a calculated one from the Alexandria database"}, "values": {"is_altermagnet": false, "largest_spin_moment_within_a_sphere_μB": 4.28, "best_other_order_less_best_altermagnet_meV_per_magnetic_atom": -11}, "ground_state": {"method": "r²SCAN", "program": "dft", "energy_above_hull_meV_per_atom": 51, "magnetic_order": "antiferromagnetic"}, "notes_on_the_results": {"notes": ["In the calculated order, spins are opposed in all of the Mn–Mn pairs at 3.65 Å. The real crystal's pattern can be another.", "It isn't an altermagnet, since a translation takes one spin's atoms to the other's, which makes the two spins' bands the same at every k-point. Of the orders that were searched, the best altermagnet lies 11 meV per Mn higher. That compares the best order of each sort on the structure and k-points of the search's rougher runs, and so leaves out what each gains by relaxing.", "The remaining notes are on the crystal's structure and ground state.", "The ground state's bands, in r²SCAN, touch or overlap only slightly, and that functional can close a real gap."]}}